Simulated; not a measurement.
{"formula": "Sr2RhTaO6", "space_group": "I4/m", "property": "spin–orbit splittings at the band edges", "method": {"name": "r²SCAN with spin–orbit coupling", "program": "dft", "known_error": "In our tests on 11 semiconductors with no atom heavier than tellurium, r²SCAN's split-off energies were typically 5% under the measured ones (in Carrier and Wei, arXiv:cond-mat/0403409), while its gaps are usually too narrow, and its spin splittings have had only one test against measurement (Sakano et al., arXiv:1205.3005)."}, "notes": ["The bands, and so the gap, were made self-consistent with spin–orbit coupling, with no atom moved.", "The crystal has an inversion, which with time reversal keeps every level twofold, so no band's spins are split.", "Coordinates of k are in the reciprocal axes of the conventional cell.", "The remaining notes are on the crystal's structure and ground state.", "In our tests on compounds of Rh, Ir, Pd, Pt or Au with oxygen or a halogen, the gap in r²SCAN was typically 30 to 50% narrower than HSE06's, which may itself be too wide."], "structure": {"cell": {"a": 5.593, "c": 8.001}, "sites": [["Sr", "4d", 0, 0.5, 0.25], ["Rh", "2a", 0, 0, 0], ["Ta", "2b", 0, 0, 0.5], ["O", "4e", 0, 0, 0.2534], ["O", "8h", 0.2157, 0.2913, 0]], "relaxed_in": "r²SCAN", "starting_structure": "a calculated one, made by putting other elements into a structure from the Materials Project or the Crystallography Open Database and relaxing it with the learned potential PET-OMat"}, "values": {"r²SCAN_gap_without_the_coupling_eV": 1.56, "r²SCAN_gap_with_the_coupling_eV": 1.52, "valence_top_at": "zone-boundary point k = (0, 0, 1)", "conduction_bottom_at": "Γ", "valence_spin_splitting_meV": 0, "valence_spin_splitting_coefficient_α_eV_Å": 0, "conduction_spin_splitting_meV": 0, "conduction_spin_splitting_coefficient_α_eV_Å": 0}, "ground_state": {"method": "r²SCAN", "program": "dft", "energy_above_hull_meV_per_atom": 0, "magnetic_order": "none"}, "notes_on_the_results": {"notes": ["Without the coupling, neither edge is a threefold level that lies clear of the other bands, so no split-off energy is given."]}, "run_times": {"this_property": ["r²SCAN+SOC single point with band energies (10 atoms, 4×4×4 k-mesh, with a search for the band edges over many further k-points): 8 s on 16 vCPUs (AMD EPYC)."]}}